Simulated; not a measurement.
{"formula": "SrBiS2F", "space_group": "P4/nmm", "property": "Seebeck coefficient against doping and temperature", "of": {"carriers": "holes"}, "method": {"name": "Boltzmann equation at a constant relaxation time, on HSE06's bands with spin–orbit coupling, as our own script fitted them to its levels and r²SCAN's", "program": "The DFT code and BoltzTraP2 26.3.1", "known_error": "In our tests on 16 doped crystals with gaps under 1 eV in r²SCAN, it missed 66 measured coefficients by 20 μV/K in the median, and nine in ten by under 70. Our checks add no k-points between the lines that a note describes, so a value can occasionally be off by several times what they show, above all where many bands cross near an edge, as in a supercell."}, "notes": ["The undoped values hang on the gap, and the coefficient above all on the assumption that electrons and holes have the same relaxation time. At 300 K they hold only for a perfect crystal, since a real one's defects can outnumber so few carriers.", "Each mass is that of one parabolic band with as many holes and the same conductivity or Seebeck coefficient. Those are of the holes alone, and count the undoped crystal's own among them.", "While one sign of carrier conducts, the coefficient depends on how the relaxation time changes with energy, and not on its length. The second set of values has scattering in proportion to the density of states, which in doped crystals missed measurements by more, nearly always falling short, and sometimes had the wrong sign.", "The highest power factor is sought among the dopings of 10¹⁷ to 10²¹ per cm³ that give the coefficient the carriers' own sign, and leave the Fermi level within 0.5 eV of the gap.", "Doping only moves the Fermi level in the static crystal's bands, which is crude at 10²¹ per cm³. Phonon drag and polarons are left out, and whether the crystal can be so doped or so heated isn't calculated.", "The remaining notes are on the crystal's structure and ground state.", "The ground state's two gaps alone don't show whether spin–orbit coupling has inverted the bands.", "Without spin–orbit coupling, the gap in r²SCAN+rVV10 of a compound of Pb, Bi or Po can be far wider than the real one, as it is in PbTe and Bi₂Te₃.", "With spin–orbit coupling a gap in r²SCAN+rVV10 is usually too narrow, unless the bands are inverted, so it needn't be nearer the real one than the gap without."], "caution": "Some of these results are doubtful; see the notes after them.", "structure": {"origin_choice": 2, "cell": {"a": 4.03, "c": 13.905}, "sites": [["Sr", "2c", 0.25, 0.25, 0.1031], ["Bi", "2c", 0.25, 0.25, 0.6315], ["S", "2c", 0.25, 0.25, 0.3891], ["S", "2c", 0.25, 0.25, 0.81], ["F", "2a", 0.75, 0.25, 0]], "relaxed_in": "r²SCAN+rVV10", "starting_structure": "a measured one from the Crystallography Open Database"}, "values": {"net_doping_per_cm3": [1e+18, 1e+19, 1e+20, 1e+21], "seebeck_coefficient_microvolt_per_K": {"300 K": [533, 333, 128, 19], "600 K": [546, 378, 178, 44], "900 K": [14, 365, 215, 73]}, "seebeck_coefficient_with_scattering_by_density_of_states_microvolt_per_K": {"300 K": [550, 351, 143, -15], "600 K": [531, 378, 172, -19], "900 K": [-103, 326, 191, -5]}, "seebeck_coefficient_by_axis_microvolt_per_K": {"a": {"300 K": [533, 334, 128, 19], "600 K": [546, 378, 178, 44], "900 K": [14, 365, 215, 73]}, "c": {"300 K": [null, null, null, null], "600 K": [null, null, null, null], "900 K": [null, null, null, null]}}, "conductivity_over_relaxation_time_1e18_per_ohm_m_s": {"300 K": [0.087, 0.86, 8.4, 50], "600 K": [0.083, 0.8, 7.8, 49], "900 K": [0.32, 0.79, 7.1, 48]}, "conductivity_over_relaxation_time_by_axis_1e18_per_ohm_m_s": {"a": {"300 K": [0.13, 1.3, 13, 76], "600 K": [0.12, 1.2, 12, 74], "900 K": [0.47, 1.2, 11, 71]}, "c": {"300 K": [null, null, null, null], "600 K": [null, null, null, null], "900 K": [null, null, null, null]}}, "undoped_seebeck_coefficient_microvolt_per_K": {"300 K": -281, "600 K": -153, "900 K": -121}, "undoped_seebeck_coefficient_with_scattering_by_density_of_states_microvolt_per_K": {"300 K": -579, "600 K": -296, "900 K": -219}, "undoped_seebeck_coefficient_by_axis_microvolt_per_K": {"a": {"300 K": -282, "600 K": -153, "900 K": -121}, "c": {"300 K": null, "600 K": null, "900 K": null}}, "undoped_conductivity_over_relaxation_time_1e18_per_ohm_m_s": {"300 K": 1.4e-05, "600 K": 0.024, "900 K": 0.33}, "undoped_conductivity_over_relaxation_time_by_axis_1e18_per_ohm_m_s": {"a": {"300 K": 2.1e-05, "600 K": 0.036, "900 K": 0.49}, "c": {"300 K": null, "600 K": null, "900 K": null}}, "undoped_carriers_of_each_sign_per_cm3": {"300 K": 64000000000000.0, "600 K": 1.1e+17, "900 K": 1.7e+18}, "fermi_level_below_the_valence_band_top_eV": {"300 K": [-0.11, -0.05, 0.03, 0.35], "600 K": [-0.25, -0.13, 0.01, 0.33], "900 K": [-0.35, -0.23, -0.03, 0.31]}, "conductivity_mass_in_electron_masses": {"300 K": [0.33, 0.33, 0.33, 0.56], "600 K": [0.35, 0.35, 0.36, 0.57], "900 K": [0.38, 0.38, 0.4, 0.59]}, "seebeck_mass_in_electron_masses": {"300 K": [1.4, 1.3, 1.1, 0.64], "600 K": [0.95, 0.94, 0.85, 0.74], "900 K": [0.83, 0.83, 0.79, 0.84]}, "highest_power_factor_over_relaxation_time_1e10_W_per_m_K2_s": {"300 K": 16, "600 K": 24, "900 K": 34}, "doping_at_that_power_factor_per_cm3": {"300 K": 5e+19, "600 K": 1e+20, "900 K": 2e+20}, "seebeck_coefficient_at_that_power_factor_microvolt_per_K": {"300 K": 184, "600 K": 181, "900 K": 174}, "gap_of_these_bands_eV": 0.7}, "ground_state": {"method": "r²SCAN+rVV10", "program": "dft", "energy_above_hull_meV_per_atom": 0, "magnetic_order": "none"}, "notes_on_the_results": {"notes": ["The bands are r²SCAN's, corrected by a fit to HSE06's own levels at 53 k-points. Near the edges the fit misses a point that is left out of it by about 3 meV, on average.", "The bands have a gap of 0.70 eV, against a gap of 0.51 eV in r²SCAN with spin–orbit coupling. HSE06 was made self-consistent on a thin k-mesh, which can widen a narrow gap by about 0.05 eV.", "The sums count the calculated bands' states within 1.2 eV of the band edges, with BoltzTraP2's limit on the Fermi function's argument (fd._FD_XMAX) set to 60. For the second set, our script finds the mean squared velocity at each energy in bins of 0.005 meV, on up to eight randomly shifted k-meshes.", "BoltzTraP2 interpolated the bands from 281 k-points that symmetry leaves distinct, and misses further points near the edges by about 3 meV. The crystal's lattice planes lie up to 13.9 Å apart, so each k-point near a band edge was put on a line of 12 across the zone, at right angles to those planes. As a check, the sums were repeated with lines of half as many, and with a Fourier series that is smoother from one line to the next, each time with other random shifts. That changes the given tables of Seebeck coefficients and conductivities by 5% or less, with a coefficient's size taken as at least 86 μV/K and at most 500. Any that it changes by over 5%, or doesn't give, is null, as is an axis's coefficient wherever its conductivity is. So is any mass or power factor that rests on one, or itself changes by over 10%, or whose best doping isn't settled. The values along an axis are null wherever it conducts under 2% as well as the best, since the fit's errors of a few meV can exceed the bands' own dispersion along it.", "The undoped crystal's own electrons and holes change the coefficient by 10 μV/K or more up to 10¹⁸ per cm³ at 600 K and up to 10¹⁹ at 900 K, and the second set's often at heavier doping and lower temperature too. Those values hang on the gap, and on giving electrons and holes the same relaxation time.", "The values without an axis are for grains of all orientations side by side. It can conduct under 5% as well along c as it does at best, so the coefficient there is of little use, and a few carriers of the other sign can set it."]}, "run_times": {"this_property": ["r²SCAN single point, 2 runs (10 atoms): 7 s (36 k-points) and 11 s (243 k-points) on 4 vCPUs (AMD EPYC).", "r²SCAN single point with band energies, 5 runs (10 atoms, 36 k-points): from 6 s (bands at 8 k-points) to 10 s (bands at 41 k-points) on 4 vCPUs (AMD EPYC), summing to 38 s.", "r²SCAN+SOC single point with band energies, 5 runs (10 atoms, 36 k-points): from 14 s (bands at 30 k-points) to 26 s (bands at 102 k-points) on 16 vCPUs, summing to 96 s.", "r²SCAN+SOC single point with band energies (10 atoms, 36 k-points, bands at 6 k-points): 16 s on 4 vCPUs (AMD EPYC).", "Gaussian-process model of a hybrid's correction to the bands, 3 runs: 1 to 2 s each on 4 vCPUs (AMD EPYC), summing to 4 s.", "HSE06+SOC single point with band energies, 2 runs (10 atoms, 16 k-points, light settings): 2.5 min (bands at 20 k-points) and 2.5 min (bands at 27 k-points) on 16 vCPUs (AMD EPYC).", "BoltzTraP2, band interpolation and Boltzmann transport, 3 runs (10 atoms, 7 bands): from 20 s to 28 s (both of those: 281 irreducible k-points) on 4 vCPUs (AMD EPYC), summing to 73 s.", "Together these used 1.9 vCPU-hours."]}}